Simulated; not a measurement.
{"formula": "K3TlBr4", "space_group": "I4/mmm", "property": "Bader charges", "method": {"name": "r²SCAN+rVV10, with Bader's analysis of the density", "program": "our DFT code", "known_error": "In our tests on over 100 crystals, our DFT code's and VASP's mean charges of an element differed by 0.01 e in the median, and by about 0.3 e at most, in perchlorates, where our DFT code's match a calculation with all the electrons."}, "notes": ["A Bader charge is not an oxidation state: in a salt it's usually smaller, and in an alloy it also counts how the atoms share the space.", "Our own script averages the atoms' charges, and gives any maximum of the density on a bond between two like atoms of a non-metal or metalloid to those atoms.", "The values leave out spin–orbit coupling.", "The remaining notes are on the crystal's structure and ground state.", "Without spin–orbit coupling, the gap in r²SCAN+rVV10 of a halide of Tl or Pb is typically about 10% too narrow.", "With spin–orbit coupling a gap in r²SCAN+rVV10 is usually too narrow, so it needn't be nearer the real one than the gap without."], "structure": {"cell": {"a": 6.555, "c": 13.122}, "sites": [["K", "2a", 0, 0, 0], ["K", "4d", 0, 0.5, 0.25], ["Tl", "2b", 0, 0, 0.5], ["Br", "4c", 0, 0.5, 0], ["Br", "4e", 0, 0, 0.2472]], "relaxed_in": "r²SCAN+rVV10", "starting_structure": "a calculated one from the Alexandria database"}, "values": {"mean_charges_e": {"K": 0.84, "Tl": 0.65, "Br": -0.79}, "mean_basin_volumes_Å3": {"K": 22.0, "Tl": 33.0, "Br": 45.7}}, "ground_state": {"method": "r²SCAN+rVV10", "program": "our DFT code", "energy_above_hull_meV_per_atom": 7, "magnetic_order": "none"}, "run_times": {"this_property": ["Our DFT code, r²SCAN+rVV10 single point with Bader charges (8 atoms, 147 k-points): 23 s on 4 vCPUs (Intel Xeon)."]}}